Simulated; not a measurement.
{"formula": "Cu2TeI4", "space_group": "I4/m", "property": "Bader charges", "method": {"name": "r²SCAN+rVV10, with Bader's analysis of the density", "program": "our DFT code", "known_error": "In our tests on over 100 crystals, our DFT code's and VASP's mean charges of an element differed by 0.01 e in the median, and by about 0.3 e at most, in perchlorates, where our DFT code's match a calculation with all the electrons."}, "notes": ["A Bader charge is not an oxidation state: in a salt it's usually smaller, and in an alloy it also counts how the atoms share the space.", "Our own script averages the atoms' charges, and gives any maximum of the density on a bond between two like atoms of a non-metal or metalloid to those atoms.", "The values leave out spin–orbit coupling.", "The remaining notes are on the crystal's structure and ground state.", "r²SCAN binds monovalent Cu in halides too weakly against divalent Cu and the metal, by 0.3 to 0.5 eV for each Cu atom in our tests against measurement. So it makes the real CuCl, CuBr and CuI unstable, and halides with less Cu too stable.", "r²SCAN+rVV10 puts Cu's and Ag's filled d levels too high, so such a compound's gap is typically 1 to 2 eV too narrow, and can close."], "values": {"mean_charges_e": {"Cu": 0.4, "Te": 0.36, "I": -0.29}, "mean_basin_volumes_Å3": {"Cu": 15.5, "Te": 36.8, "I": 38.7}}, "structure": {"cell": {"a": 8.025, "c": 6.927}, "sites": [["Cu", "4d", 0, 0.5, 0.25], ["Te", "2a", 0, 0, 0], ["I", "8h", 0.1746, 0.3323, 0]], "relaxed_in": "r²SCAN+rVV10", "starting_structure": "a calculated one from the Alexandria database"}, "ground_state": {"method": "r²SCAN+rVV10", "program": "our DFT code", "energy_above_hull_meV_per_atom": 57, "magnetic_order": "none"}, "run_times": {"this_property": ["Our DFT code, r²SCAN+rVV10 single point with Bader charges (7 atoms, 192 k-points): 52 s on 4 vCPUs (Intel Xeon)."]}}